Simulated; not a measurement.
{"formula": "Sn(PO4)F", "space_group": "Pnma", "property": "lattice thermal conductivity", "of": {"temperature_K": 600}, "method": {"name": "the phonons' Boltzmann equation with three-phonon, four-phonon and isotope scattering, and wave-like tunnelling between branches, on forces from r²SCAN", "program": "The DFT code, phono3py 4.13 and FourPhonon 1.3, with our own scripts for the force constants", "known_error": "In our tests near 300 K, some in PBEsol, crystals that were too anharmonic for this method or had imaginary modes came out at 0.3 to 4 times the measured value."}, "notes": ["The crystal is taken as perfectly ordered, and any mixing of its elements on one kind of site, as in a solid solution, would usually lower the conductivity, and greatly if their masses differ widely.", "An element's sites are numbered in the order in which the structure lists them.", "Wavevectors q are in the reciprocal axes of the conventional cell.", "The values leave out spin–orbit coupling.", "The remaining notes are on the crystal's structure and ground state.", "The gap in r²SCAN is typically 20 to 30% too narrow, by our tests."], "caution": "Some of these results are doubtful; see the notes after them.", "values": {"conductivity_W_per_m_K": null}, "structure": {"cell": {"a": 7.731, "b": 6.4, "c": 7.254}, "sites": [["Sn", "4c", 0.1264, 0.25, 0.248], ["P", "4c", 0.3732, 0.25, 0.6285], ["O", "4c", 0.0399, 0.25, 0.9872], ["O", "4c", 0.2111, 0.25, 0.5077], ["O", "8d", 0.1284, 0.5607, 0.2575], ["F", "4c", 0.3775, 0.25, 0.1536]], "relaxed_in": "r²SCAN", "starting_structure": "a calculated one from the Materials Project"}, "ground_state": {"method": "r²SCAN", "program": "dft", "energy_above_hull_meV_per_atom": 0, "magnetic_order": "none"}, "notes_on_the_results": {"notes": ["The conductivity isn't settled, since at 600 K the calculated widths of its phonons are on average 8.2% of their frequencies, and we trust this perturbation theory only up to 8%. Without four-phonon scattering, whose calculated rates are unsure once they are so high, the mean width would be 4.6%. The fitted force constants give no imaginary phonon.", "The solution itself came to 1.94 W/(m K), as a mean over directions. That and the figures below may be far off, and count as no values. In our tests, crystals that were too anharmonic mostly came out at 0.4 to 0.9 times their measured conductivities, but CuI at 4 times. The force constants were fitted to the forces in 50 randomly displaced supercells, with Born charges found by perturbation theory with r²SCAN.", "By direction, the solution came to 2.28 W/(m K) along a, 2.37 along b and 1.16 along c. These values by direction aren't settled, since the mesh of phonons is too coarse for them.", "The heat capacity is 2.82 MJ/(m³ K). In displacements as large as classical thermal motion's, the cubic forces are 18% of the harmonic ones. The strongest bonds set that figure, which says little of a loosely held atom. Over all the modes, most of which carry little heat, the phonons' widths are on average 8.2% of their frequencies, and would be 4.6% without four-phonon scattering. Four-phonon collisions make 39% of the scattering of those that carry the heat.", "Half of the heat is carried by phonons below 68 cm⁻¹, and nine tenths below 299, in a spectrum that reaches 1202 and whose widest gap runs from 639 to 1010. Half is carried by free paths of over 6.2 nm, in modes that hold 0.79% of the heat capacity. Half is carried by phonons that are faster than 2.9 km/s, and half by those that live longer than 1.9 ps. These medians follow whichever modes still carry the heat, so more scattering can raise them.", "By frequency, in steps of 100 cm⁻¹ from zero, the shares of the heat are 69, 17, 4, 3, 2 and 3%, with 2% above 600. By branch, counted from the lowest at each wavevector, the first 6 carry 13, 24, 10, 17, 2 and 3%, and the other 78 together 31%.", "These are the 8 modes with the largest shares of the heat on this mesh of 175 wavevectors, each with its number of equivalent wavevectors, its frequency, speed and lifetime, and their joint share: branch 4 at q = (1/5, 0, 0), ×2, 53 cm⁻¹, 5.4 km/s, 11 ps, 6.2%; branch 2 at q = (1/5, 1/7, 0), ×4, 54 cm⁻¹, 4.5 km/s, 7.3 ps, 4.6%; branch 1 at q = (1/5, 0, 0), ×2, 24 cm⁻¹, 2.7 km/s, 34 ps, 4.5%; branch 2 at q = (0, 0, 1/5), ×2, 29 cm⁻¹, 3.0 km/s, 18 ps, 3.4%; branch 4 at q = (1/5, 0, 1/5), ×4, 63 cm⁻¹, 4.6 km/s, 4.6 ps, 3.2%; branch 2 at q = (0, 1/7, 0), ×2, 21 cm⁻¹, 2.7 km/s, 27 ps, 3.0%; branch 2 at q = (1/5, 0, 0), ×2, 27 cm⁻¹, 3.0 km/s, 15 ps, 2.6%; branch 2 at q = (1/5, 0, 1/5), ×4, 35 cm⁻¹, 2.7 km/s, 11 ps, 2.5%. The modes nearest Γ also stand for the longer waves that the mesh misses, so their shares, and those of the lowest frequencies, depend on the mesh. The four-phonon rates are sampled at random, so the lifetime and share of a mode that is scattered mostly that way can be far off.", "It would be 71% higher without four-phonon scattering, the same with one isotope of each element, and the same by relaxation times, which treat every collision as resisting the flow. Tunnelling between modes gives 32% of it, or 0.61 W/(m K), which is left out of the shares of the heat above. Our own correction for the longest sound waves, which phono3py's mesh samples poorly, gives 11% of the conductivity. In grains of 100 nm, whose walls scatter every phonon, it is 1.73 W/(m K), or 89% as much. That includes 0.61 W/(m K) of tunnelling, which was calculated again with the walls' scattering added to the modes' widths. Of the heat in those grains, tunnelling aside, half is carried below 74 cm⁻¹ and nine tenths below 334, and the lowest three branches carry 43%. Tunnelling isn't calculated again for the mean values without four-phonon scattering and with one isotope of each element, but is held at 0.61 W/(m K).", "By the fitted force constants, the lowest optical mode at Γ is 35 cm⁻¹, with 57% of its kinetic energy on O (31% on O3 and 17% on O1), 28% on Sn and 11% on F; and the lowest mode of the waves that double the cell, at q = (1/2, 0, 1/2), is 39 cm⁻¹, moving the atoms mostly along b, with 45% of its kinetic energy on Sn, 36% on O (20% on O3) and 10% on F. Under 40 cm⁻¹ the fit can be off by tens of cm⁻¹, and can hide a weak instability. A mode can be low because its atoms are heavy, so these shares needn't show which atom is held most loosely.", "At 600 K its phonons are strongly damped. Heat then also shifts their frequencies, which is left out, and can change the value by a third or more.", "A separate calculation of its harmonic spectrum, by frozen waves, found no imaginary mode at its own wavevectors."]}, "run_times": {"this_property": ["Drawing of randomly displaced supercells: 2 s on 4 vCPUs (AMD EPYC).", "r²SCAN single point, 46 runs: from 15 s (112 atoms, 2 k-points) to 2.6 min (140 atoms, 2 k-points) on 4 vCPUs, summing to 38 min.", "r²SCAN single point, 7 runs: from 9 s (140 atoms, 2 k-points) to 40 s (140 atoms, 2×2×2 k-mesh) on 16 vCPUs, summing to 2.3 min.", "r²SCAN single point (140 atoms, 4 k-points): 3 s on one H100 GPU.", "r²SCAN DFPT permittivity and Born charges with their ground state (28 atoms, 36 k-points, further k-points of its own for the field's response): 42 s on 4 vCPUs (AMD EPYC 9R45).", "phono3py and FourPhonon, phonon Boltzmann transport with three-phonon scattering and randomly sampled four-phonon processes, after a fit of force constants to given forces (28 atoms, 175 three-phonon q-points): 4.5 min on 16 vCPUs (AMD EPYC).", "Together these used 4.4 vCPU-hours and 3 s of an H100."]}}